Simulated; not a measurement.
{"formula": "Mn4CrO8", "space_group": "C2/m", "property": "band gap and magnetic moments under pressure", "method": {"name": "r²SCAN+U (U = 1.7 eV on Mn and 1 eV on Cr), from cells of slightly less and more volume with the shape and atoms relaxed, at 0 K", "program": "dft", "known_error": "In our tests of r²SCAN on nine mostly stiff crystals without moments, the gap's dE/d ln V was on average 1.0 eV from the measured one and its dE/dP 7 meV per GPa, though a soft crystal's error per GPa can be many times that, and those tests say nothing of a magnet's slopes."}, "notes": ["The remaining notes are on the crystal's structure and ground state.", "In our tests on oxides, the gap in r²SCAN with a U missed measured ones by 0.5 eV on average, and was about as often too wide as too narrow.", "r²SCAN+U can choose the wrong magnetic order, or give one to a crystal that really has none."], "caution": "The crystal's structure or ground state is in some doubt; see the notes after the results.", "structure": {"cell": {"a": 10.296, "b": 5.716, "c": 6.033, "beta": 123.02}, "sites": [["Mn", "2a", 0, 0, 0], ["Mn", "2d", 0, 0.5, 0.5], ["Mn", "4e", 0.25, 0.25, 0], ["Cr", "2b", 0, 0.5, 0], ["O", "4i", 0.2573, 0, 0.2159], ["O", "4i", 0.2691, 0, 0.8101], ["O", "8j", 0.0279, 0.2484, 0.8044]], "relaxed_in": "r²SCAN+U (U = 1.7 eV on Mn and 1 eV on Cr)", "starting_structure": "a calculated one from the Materials Project"}, "values": {"gap_slope_with_pressure_meV_per_GPa": -57.4, "gap_slope_with_log_volume_eV": 5.08, "least_direct_gap_slope_with_log_volume_eV": 4.71, "log_moment_slope_with_log_volume": 0.17, "hydrostatic_bulk_modulus_GPa": 88.4}, "ground_state": {"method": "r²SCAN+U", "program": "dft", "energy_above_hull_meV_per_atom": 78, "band_gap_eV": 1.05, "magnetic_order": "antiferromagnetic"}, "notes_on_the_results": {"notes": ["With 2% less and more volume (steps of 0.02 in ln V), and the shape and atoms relaxed, in the same magnetic order, the pressure changes by +1.86 and −1.67 GPa, which is a bulk modulus of 88.4 GPa. Each 1% of volume changes a by 0.18%, b by 0.13% and c by 0.65%, and the angles too.", "The r²SCAN+U gap changes by −104 meV when squeezed and by +100 meV when stretched, so dE/d ln V is 5.08 eV and dE/dP is −57.4 meV per GPa.", "The least direct gap changes by −100 meV when squeezed and by +88 meV when stretched, so its dE/d ln V is 4.71 eV and its dE/dP is −53.3 meV per GPa.", "The integral of the spin density's size, which is 1.42 μB per atom, changes by −0.34% when squeezed and by +0.33% when stretched, so d ln m/d ln V is 0.17.", "The remaining notes are on the crystal's structure and ground state.", "In rougher runs, whose k-points may differ, another magnetic order lies only 2.0 meV per Mn or Cr atom above the one that is given, and has a gap in r²SCAN+U that is about 0.7 eV narrower.", "In its magnetic order, a distortion shifts atoms by up to 0.03 Å, which is averaged out in the structure that is given."]}, "run_times": {"this_property": ["r²SCAN+U relaxation in a fixed cell, 7 runs (26 atoms, 144 k-points, spin-polarised): from 49 s (2 steps) to 1.7 min (5 steps) on 16 vCPUs (AMD EPYC), summing to 9.0 min.", "r²SCAN+U single point with band energies, 3 runs (26 atoms, 144 k-points, bands at 82 k-points, spin-polarised): 54 to 78 s each on 16 vCPUs, summing to 3.3 min.", "Together these used 3.3 vCPU-hours."]}}